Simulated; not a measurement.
{"formula": "KLaTiO4", "space_group": "P4/nmm", "property": "spin–orbit splittings at the band edges", "method": {"name": "r²SCAN with spin–orbit coupling", "program": "dft", "known_error": "In our tests on 11 semiconductors with no atom heavier than tellurium, r²SCAN's split-off energies were typically 5% under the measured ones (in Carrier and Wei, arXiv:cond-mat/0403409), while its gaps are usually too narrow, and its spin splittings have had only one test against measurement (Sakano et al., arXiv:1205.3005)."}, "notes": ["The bands, and so the gap, were made self-consistent with spin–orbit coupling, with no atom moved.", "The crystal has an inversion, which with time reversal keeps every level twofold, so no band's spins are split.", "Coordinates of k are in the reciprocal axes of the conventional cell.", "The remaining notes are on the crystal's structure and ground state.", "The gap in r²SCAN is typically 20 to 30% too narrow, by our tests."], "structure": {"origin_choice": 2, "cell": {"a": 3.834, "c": 13.51}, "sites": [["K", "2c", 0.25, 0.25, 0.0928], ["La", "2c", 0.25, 0.25, 0.3947], ["Ti", "2c", 0.25, 0.25, 0.7592], ["O", "2c", 0.25, 0.25, 0.5688], ["O", "2c", 0.25, 0.25, 0.888], ["O", "4f", 0.75, 0.25, 0.2718]], "relaxed_in": "r²SCAN", "starting_structure": "a measured one from the Crystallography Open Database"}, "values": {"r²SCAN_gap_without_the_coupling_eV": 2.9, "r²SCAN_gap_with_the_coupling_eV": 2.9, "valence_top_at": "near k = (0.17, 0.17, 0)", "conduction_bottom_at": "Γ", "valence_spin_splitting_meV": 0, "valence_spin_splitting_coefficient_α_eV_Å": 0, "conduction_spin_splitting_meV": 0, "conduction_spin_splitting_coefficient_α_eV_Å": 0}, "measured": ["Measured: band gap 4.09 eV (powder)."], "ground_state": {"method": "r²SCAN", "program": "dft", "energy_above_hull_meV_per_atom": 0, "magnetic_order": "none"}, "notes_on_the_results": {"notes": ["Without the coupling, neither edge is a threefold level that lies clear of the other bands, so no split-off energy is given."]}, "run_times": {"this_property": ["r²SCAN+SOC single point with band energies (14 atoms, 50 k-points, with a search for the band edges over many further k-points): 13 s on 16 vCPUs (AMD EPYC)."]}}